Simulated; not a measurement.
{"what": "the Si 2p, O 1s and W 4f XPS lines at a defect", "defect": "Si in place of Hf", "place": "2.0 Å from the electrode's outer plane at interface 1", "stack": "monoclinic HfO₂(010) between W(110) electrodes with 5.6 more O per nm²", "series": ["XPS lines: Impurities in place of the oxide's cation at interface 1, in a stack of monoclinic HfO₂(010) between W(110) electrodes with 5.6 more O per nm², by the element", "XPS lines: Si in place of the oxide's cation at the interface, for monoclinic HfO₂ between electrodes, by the electrode"], "model": "The clean cell has 255 atoms and an area of 107 Å², with sides of 10.6 and 10.2 Å. It repeats the electrode and the oxide with no vacuum, so it's a shorted capacitor with two interfaces, whose outer planes of metal are 21.5 Å apart. The electrode is 5 atomic planes of bcc W(110). It's strained by +1.9% and −1.6% in the plane, to fit the oxide, which has r²SCAN's lattice. The oxide has 6 O atoms beyond its formula for each interface. From interface 1 to 2, its planes of 8 cations have 14, 16, 16, 16, 16, 16, 16 and 14 O atoms before, between and after them. The learned potential PET-MAD annealed its faces from 2200 K, with springs that kept the electrode whole and the layers from mixing. r²SCAN took the lowest of 3 such stacks, tried 28 local disturbances on it (none of the last round lowered it by over 0.06 eV), and relaxed its atoms and period. It is one model, and a real interface has many structures.", "method": "XPS binding energies by ΔSCF in VASP 6.6.1, with plane waves to 420 eV and PAW potentials, in the meta-GGA r²SCAN, the meta-GGA LAK and the GGA PBEsol, each self-consistent. A binding energy is the total energy with one core electron taken from one atom, less the ground state's, with the atoms held. The valence electrons relax about the hole. The hole is spherical and has no spin, and the other core electrons are frozen, so there are no multiplets, spin–orbit splittings, satellites or widths. The structures were relaxed beforehand in our DFT code's r²SCAN. The runs have the one k-point (¼, ¼, 0), 0.2 eV of Gaussian smearing and no spin. The electron goes to the Fermi level, so the cell stays neutral. The hole's periodic images are removed by this study's own model of a Gaussian charge between grounded plates, with the oxide's calculated optical permittivity. The metal's electrons screen the hole, partly on its own atom, whose gain is counted in the bands within about 1 eV of the Fermi level. Holes are made only in the metal and within about 5.5 Å of it, since in so small a cell a further one and its images can pull the oxide's conduction band down to the Fermi level. The defect has the lowest form that a search found near its site, from starts that were built by rule or proposed by learned potentials. It's named as it was built, and its bonds show what it became. Only a few of the added and near atoms have a hole. Most near ones were picked for a bond to an added atom or for the largest change of their potential in our DFT code, so they aren't typical. The Fermi level sets its charge. Its own images are removed by that model too, with the static permittivity and a charge that is fitted to the far atoms' levels. The PAW files are Hf_sv_GW, O, Si_GW and W_sv_GW. Where mixing didn't settle, a run went on by direct minimisation, and any error from FEXCP is that first try's.", "known_errors": "Against measurements, this study's HSE06 values (r²SCAN's at metals) were off on average by 0.32 eV (28.4%) in 55 shifts of atoms at interfaces or defects (with the right sign in 50 of the 51 of 0.3 eV or more), 0.33 eV (12.1%) in 16 shifts between layers (with the right sign in 16 of the 16 of 0.3 eV or more) and 0.42 eV (42% of a typical shift of 1 eV) in 38 lines counted from another element's or from a metal's Fermi level. Our marks are 25% with nine right signs in ten for each of the first two groups, and 0.5 eV for the third. By those, the first misses. Without GeO₂'s values, whose miss led us to change Ge's PAW file, the first group was 0.29 eV (26.6%) off, and the first misses. 49 more measured values have no calculated one. A measured peak's assignment to a bonding is itself often inferred, and some were measured on another shell, as Ga's and Ge's 3d. Of the shifts in the first two groups, Si's 36 were 0.20 eV (10.8%) off; O's 12 were 0.50 eV (32.1%) off; W's 3 were 0.08 eV (22%) off, too small. As a test of the frozen core, HSE06's shifts between gas molecules were set against all-electron ΔSCF in PySCF: Si 2p was, on average over 5 shifts, 0.26 eV (12%) too large; O 1s was, on average over 15 shifts, 0.02 eV (1%) off; W 4f was, in one shift, 0.20 eV (5%) too large. The oxide's binding energies include this model's interface dipole, and are probably too high: against 18 measurements, such stacks' barriers for electrons in our DFT code's HSE06 were 0.8 eV off on average (25%) with oxidised interfaces and 1.3 eV (42%) with stoichiometric ones, mostly too low. In r²SCAN, in two stacks on Ru, a 4 × 4 mesh of k-points lowered the metal's line by 0.12 to 0.13 eV, which can be most of a metal atom's shift, and six of the oxide's by up to 0.06 eV (6% of a shift of 1 eV). In four stacks, twice the area moved eight of the oxide's lines by −0.07 to +0.12 eV. It raised most those whose hole draws part of an electron into the oxide, as happens where the barrier is low. ", "notes": ["With the defect, 9 bonds beyond the defect's own atoms have formed or broken, so the changes include a rearrangement of the stack."], "conventions": "A shift is positive where the binding energy is higher, and counts from a layer's mean line in the clean stack: O 1s from that of the monoclinic HfO₂(010) and W 4f from that of the electrode. A mean line is that of the layer's regular inner atoms, with their mean initial state and the mean screening of up to three of them. In the oxide they are those 3 to 5.5 Å from the metal, which screens them more than it would a thick film, and so unevenly that this zero is uncertain by a few tenths of an eV. A shift's initial-state part is that of the core's Kohn–Sham level in the ground state, and its final-state part is the rest, which comes from how the hole is screened. Each binding energy is calculated as a difference from the same line in a gas, and put on an absolute scale by the measured Si 2p at 107.3 eV in SiH₄ (as given in Ozaki, arXiv:1607.05544, 2016), O 1s at 539.9 eV in H₂O (as given in Huang, J. Chem. Theory Comput., 20, 7990, 2024) and W 4f₇/₂ at 37.92 eV in W(CO)₆ (as given in Chen, Lawrence Berkeley Laboratory preprint LBL-11443, 1980). A shift uses no measured value. Bader charges are our DFT code's, in r²SCAN, without the hole. Atoms keep their numbers in the clean stack. A depth counts from the plane that divides two layers, which an interface's own atoms can lie on either side of. Added atoms follow the last. A change is an atom's binding energy with the defect, less its own in the clean stack. Places in Å count from the defect's centre, with z across the layers.", "mean_lines_of_the_clean_stack": [{"line": "W 4f", "layer": "electrode", "inner_atoms": 15, "of_which_a_hole_counts_in_the_mean": 1, "shift_eV": "the zero", "W 4f₇/₂ binding energy from the Fermi level, eV": {"r²SCAN": 31.09, "LAK": 31.16, "PBEsol": 31.14}, "standard_deviation_of_their_initial_state_shifts_in_PBEsol_eV": 0.03}, {"line": "O 1s", "layer": "monoclinic HfO₂(010)", "inner_atoms": 32, "of_which_a_hole_counts_in_the_mean": 3, "shift_eV": "the zero", "O 1s binding energy from the Fermi level, eV": {"r²SCAN": 531.06, "LAK": 531.03, "PBEsol": 531.15}, "standard_deviation_of_their_initial_state_shifts_in_PBEsol_eV": 0.31, "part of the line that is screening by the other layers, in the continuum model, eV": -0.27}], "the_same_atoms_in_the_clean_stack": [{"atom": "O97", "place": "4.3 Å into the monoclinic HfO₂(010) from the electrode's outer plane at interface 1", "bonds_angstrom": {"Hf111": 2.133, "Hf91": 2.141, "Hf85": 2.208, "Hf113": 2.233}, "bader_charge": -1.38, "O 1s shift, eV": {"r²SCAN": 0.41, "LAK": 0.4, "PBEsol": 0.4}, "parts_of_PBEsol's_shift_eV": {"initial_state": 0.36, "final_state": 0.04}, "O 1s binding energy from the Fermi level, eV": {"r²SCAN": 531.47, "LAK": 531.43, "PBEsol": 531.56}, "its_gain_of_electrons_with_the_hole_in_r²SCAN": 0.0}, {"atom": "W75", "place": "in the electrode's outer plane at interface 1", "bonds_angstrom": {"O247": 2.057, "W74": 2.619, "W68": 2.7, "W63": 2.726, "W57": 2.748, "W60": 2.771, "W71": 2.779, "W70": 3.081, "W59": 3.096, "W72": 3.126, "W58": 3.25}, "bader_charge": 0.4, "W 4f shift, eV": {"r²SCAN": 0.08, "LAK": 0.07, "PBEsol": 0.09}, "parts_of_PBEsol's_shift_eV": {"initial_state": 0.21, "final_state": -0.12}, "W 4f₇/₂ binding energy from the Fermi level, eV": {"r²SCAN": 31.17, "LAK": 31.22, "PBEsol": 31.23}}], "with_the_defect": [{"place": "2.0 Å into the monoclinic HfO₂(010) from the electrode's outer plane at interface 1", "new_bonds_angstrom": {"W1–O238": 2.47, "W69–O78": 2.23, "W70–O247": 2.34, "W71–O247": 2.21, "W75–Si256": 2.68, "O82–Si256": 1.65, "O83–Si256": 1.73, "Hf84–O247": 2.11, "O93–Si256": 1.64}, "broken_bonds_angstrom": {"W68–O80": 2.91, "W72–O79": 3.23, "W75–O247": 3.17, "O93–Hf109": 2.9}, "atoms_with_a_hole": [{"atom": "Si256", "which": "added", "place": "2.0 Å into the monoclinic HfO₂(010) from the electrode's outer plane at interface 1", "bonds_angstrom": {"O93": 1.639, "O82": 1.65, "O83": 1.726, "W75": 2.682}, "bader_charge": 2.31, "Si 2p binding energy from the Fermi level, eV": {"r²SCAN": 101.53, "LAK": 101.63, "PBEsol": 101.49}, "its_gain_of_electrons_with_the_hole_in_r²SCAN": 0.04}, {"atom": "O97", "which": "3.0 Å from the defect's centre", "place": "4.4 Å into the monoclinic HfO₂(010) from the electrode's outer plane at interface 1", "bonds_angstrom": {"Hf91": 2.038, "Hf111": 2.057, "Hf113": 2.09}, "bond_angles_degrees": [103, 110, 111], "bader_charge": -1.31, "O 1s shift, eV": {"r²SCAN": -0.29, "LAK": -0.31, "PBEsol": -0.25}, "parts_of_PBEsol's_shift_eV": {"initial_state": -0.34, "final_state": 0.09}, "O 1s binding energy from the Fermi level, eV": {"r²SCAN": 530.76, "LAK": 530.72, "PBEsol": 530.91}, "its_gain_of_electrons_with_the_hole_in_r²SCAN": 0.0, "change_eV": {"r²SCAN": -0.71, "LAK": -0.71, "PBEsol": -0.65}, "parts_of_PBEsol's_change_eV": {"initial_state": -0.7, "final_state": 0.05}}, {"atom": "W75", "which": "bonded to the added Si", "place": "in the electrode's outer plane at interface 1", "bonds_angstrom": {"W68": 2.586, "W60": 2.592, "W63": 2.676, "Si256": 2.682, "W74": 2.683, "W57": 2.709, "W71": 2.859, "W59": 3.033, "W72": 3.102, "W58": 3.117, "W70": 3.18, "Hf88": 3.342}, "bader_charge": -0.02, "W 4f shift, eV": {"r²SCAN": -0.5, "LAK": -0.53, "PBEsol": -0.44}, "parts_of_PBEsol's_shift_eV": {"initial_state": -0.34, "final_state": -0.1}, "W 4f₇/₂ binding energy from the Fermi level, eV": {"r²SCAN": 30.59, "LAK": 30.63, "PBEsol": 30.7}, "change_eV": {"r²SCAN": -0.58, "LAK": -0.59, "PBEsol": -0.53}, "parts_of_PBEsol's_change_eV": {"initial_state": -0.55, "final_state": 0.02}}], "near_atoms_angstrom": {"Si256": [0.0, 0.0, 0.0], "O93": [0.28, 1.13, 1.15], "O82": [0.91, -1.38, 0.03], "O83": [-1.59, -0.66, -0.16], "W63": [-1.61, 0.57, -2.02], "W75": [0.99, 1.19, -2.19], "W74": [0.85, -1.49, -2.14], "O97": [-1.41, -1.22, 2.36], "Hf88": [2.05, 2.23, 0.81], "O100": [1.33, -1.26, 2.55], "O81": [-2.3, 2.16, -0.7], "W62": [-1.75, -2.13, -2.02], "O247": [3.37, 0.73, -0.15], "Hf90": [2.36, -2.41, 1.25], "Hf91": [-2.7, -2.26, 1.16], "O105": [-2.56, 1.36, 2.51], "O104": [2.63, 1.4, 2.62]}, "PBEsol's initial-state changes of the near atoms' lines, with no hole, eV": {"O93 1s": 0.16, "O82 1s": 0.2, "O83 1s": 0.11, "W63 4f": 0.02, "W75 4f": -0.55, "W74 4f": -0.09, "O97 1s": -0.7, "Hf88 4f": 0.08, "O100 1s": -0.66, "O81 1s": 0.04, "W62 4f": 0.04, "O247 1s": 0.39, "Hf90 4f": -0.02, "Hf91 4f": -0.07, "O105 1s": -0.05, "O104 1s": -0.18}}], "agreement_of_the_functionals_on_the_changes": {"margin": 0.1, "all methods": {"on_each_atom's_sign": {"agree": 2, "disagree": 0}, "on_each_pair's_order": {"agree": 1, "disagree": 0}}, "LAK against r²SCAN": {"on_each_atom's_sign": {"agree": 2, "disagree": 0}, "on_each_pair's_order": {"agree": 1, "disagree": 0}, "mean_difference": -0.005, "mean_absolute_difference_as_percent_of_the_mean_size": 0.8, "mean_absolute_difference_in_changes_between_atoms_as_percent_of_their_mean_size": 7.7}, "PBEsol against r²SCAN": {"on_each_atom's_sign": {"agree": 2, "disagree": 0}, "on_each_pair's_order": {"agree": 1, "disagree": 0}, "mean_difference": 0.055, "mean_absolute_difference_as_percent_of_the_mean_size": 8.5, "mean_absolute_difference_in_changes_between_atoms_as_percent_of_their_mean_size": 7.7}}, "median minutes for one hole on 32 CPUs, with each functional starting from the last one's orbitals": {"PBEsol": 17.2, "r²SCAN": 8.9, "LAK": 11.2}, "run_times": ["single points of the ground state in VASP, in PBEsol, then r²SCAN, then LAK, 2 runs (255 atoms): 2,667 to 3,535 s each on 32 vCPUs (AMD EPYC).", "single points with a core hole in VASP, in PBEsol, then r²SCAN, then LAK, 9 runs (255 atoms): 1,901 to 5,050 s each on 32 vCPUs (AMD EPYC, Intel Xeon)."]}